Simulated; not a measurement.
{"material": "amorphous Sn₈₀Si₁₂W₈ oxide", "nominal_atomic_percent": {"O": 67.53, "Si": 3.9, "Sn": 25.97, "W": 2.6}, "how_its_cells_were_made": "The learned potential PET-MAD-S 1.6 cooled 6 melts of about 100 atoms (starting temperature 3300 to 3800 K) at 72 to 83 K/ps, with its pressure corrected to DFT's, to 45% of their starting temperature, and then to 300 K in a few ps. VASP, in r²SCAN+rVV10 without spin, then relaxed each glass's atoms and volume at 0 K. Springs kept the hot anions from pairing. So fast a quench leaves more disorder than a real glass has, and the composition may really crystallise or unmix.", "cells": 6, "density": {"method": "The volume that VASP's r²SCAN+rVV10 gave after the learned potential's quench.", "known_error": "It was 4% from the measured density (root mean square) in 45 oxide glasses and dense films.", "g_per_cm3": 6.2}, "thermal_conductivity": {"method": "Calculated by the harmonic theory of Allen and Feldman, in r²SCAN+rVV10 without spin, by our plane-wave PAW DFT code. That relaxed each cell's atoms again at its volume, to 0.003 eV/Å, and found its force constants by perturbation theory, at 500 eV and Γ. They were interpolated to 4×4×4 wavevectors, with the long-ranged forces of the Born charges. A mode's diffusivity sums its couplings to the others by the heat flux, and we gave that sum's delta function a Gaussian's standard deviation of 1.1 to 1.2 meV, which is four spacings of the lower half of the modes. The modes have Bose–Einstein statistics, and the structure is frozen at every temperature. Anharmonicity, the long free paths of sound waves, any electrons' heat and a film's interfaces are left out.", "known_error": "It usually reads low, and it failed its check on films. For about 55 bulk oxide glasses at room temperature, it gave a median 0.8 of the measured value, and 0.65 to 1.1 for eight in ten. About a quarter of those were measured as diffusivities, which we multiplied by our own heat capacities. For 19 oxide and nitride films the median was 0.8 too, but that range was 0.5 to 1.6, and it predicted the changes between one laboratory's films no better than assuming none. In–Zn and In–Ga–Zn oxides read 0.45 to 0.75, and no oxide of Hf or Zr could be checked. Other temperatures are nearly unchecked, and the cold values can be much lower still, as Si₃N₄'s was at 100 K.", "numerical_tests": "In tests on three to fourteen oxide cells each, other k-points, a higher cutoff or HSE06 moved the value at 300 K by under 2%. Twice the atoms moved Al₂O₃'s by 2%, and SiO₂'s by −1 ± 8%. VASP's force constants, with our own sum, agreed within 3% in two cells.", "at_300_k_w_per_m_k": 0.722, "its_standard_error_over_the_cells": 0.02, "by_cell_at_300_k_w_per_m_k": {"1": 0.647, "2": 0.777, "3": 0.7, "4": 0.712, "5": 0.75, "6": 0.748}, "thermal_diffusivity_at_300_k_mm2_per_s": 0.305, "by_temperature_w_per_m_k": {"100 K": 0.396, "150 K": 0.528, "200 K": 0.617, "250 K": 0.679, "300 K": 0.722, "400 K": 0.777, "500 K": 0.807, "600 K": 0.826}}, "minimum_thermal_conductivity": {"method": "Cahill and Pohl's formula, for comparison, with the speeds of sound from Voigt's averages of VASP's r²SCAN+rVV10 elastic constants. For those a learned potential proposed how the ions follow a strain.", "known_error": "For about 75 oxides and nitrides, the value at 300 K was a median 1.0 times the measured one, and 0.7 to 1.6 for eight in ten. Such cells' Young's moduli average about a fifth under the measured ones, so the speeds are probably a tenth low.", "longitudinal_and_transverse_speeds_km_per_s": [5.18, 2.72], "at_300_k_w_per_m_k": 0.96, "at_high_temperature_w_per_m_k": 1.1}, "thermodynamics": {"method": "Our harmonic sums over the same r²SCAN+rVV10 modes of our DFT code, at constant volume.", "known_error": "They weren't checked against measurements. They leave out anharmonicity, expansion, the glass transition and the configurational entropy.", "heat_capacity_j_per_g_k": {"100 K": 0.157, "150 K": 0.236, "200 K": 0.298, "250 K": 0.346, "300 K": 0.382, "400 K": 0.43, "500 K": 0.458, "600 K": 0.476}, "vibrational_entropy_at_300_k_j_per_k_and_mole_of_atoms": 19.0, "zero_point_energy_mev_per_atom": 73.8}, "vibrations": {"method": "Our sums over the same harmonic r²SCAN+rVV10 modes and Allen–Feldman diffusivities of our DFT code, with the cells pooled. A participation ratio is 1 where all atoms share a mode's energy equally.", "known_error": "They weren't checked against measurements. In four cells of various glasses, VASP's wavenumbers agreed within about 5 cm⁻¹ (root mean square). So small a cell describes the lowest band poorly, and overstates a localised mode's participation ratio.", "columns": ["per cent of the modes", "their mean diffusivity in mm²/s", "per cent of the conductivity at 300 K", "their mean participation ratio at Γ", "per cent of the infrared intensity at Γ, by the Born charges of every cell"], "by_wavenumber_per_cm": {"0 to 100": [8.3, 0.579, 21.4, 0.24, 0.9], "100 to 200": [18.4, 0.407, 32.2, 0.33, 5.2], "200 to 300": [16.7, 0.284, 19.1, 0.38, 11.6], "300 to 400": [12.7, 0.208, 9.5, 0.31, 14.2], "400 to 500": [11.7, 0.195, 7.1, 0.26, 14.8], "500 to 600": [10.4, 0.208, 5.7, 0.23, 16.9], "600 to 700": [7.9, 0.177, 3.0, 0.16, 9.5], "700 to 800": [6.1, 0.117, 1.2, 0.09, 9.4], "800 to 900": [3.7, 0.1, 0.5, 0.07, 7.6], "900 to 1000": [2.4, 0.056, 0.1, 0.05, 5.0], "1000 to 1100": [1.5, 0.058, 0.1, 0.03, 4.5], "1100 to 1200": [0.1, 0.021, 0.0, 0.03, 0.4]}}, "dielectric_response": {"method": "Perturbation theory in r²SCAN+rVV10 by our DFT code, on a shifted 2×2×2 mesh, with the ions' part from the harmonic modes at Γ. One soft mode can dominate that part in a cell, so these are medians over every cell.", "known_error": "These weren't themselves checked against measurements. In 356 oxide cells both constants were a median 2% above those of a method in VASP, whose static constant erred by about 25% against measured oxides. That one was 1.6 to 1.8 times too high for five of nine films with much La or Zr, and only 0.4 to 0.6 of the four highest measured constants, those of Nb₂O₅, SrTa₂O₆, LaLuO₃ and a bismuth borate.", "electronic_dielectric_constant": 4.0, "static_dielectric_constant": 13.0, "mean_born_charges_e": {"O": -2.02, "Si": 3.47, "Sn": 4.21, "W": 5.3}}, "run_times": ["r²SCAN+rVV10 relaxation, perturbation theory with a field and Allen–Feldman sums in our DFT code, 6 runs (98 to 102 atoms): 563 to 741 s each on 16 vCPUs (AMD EPYC)."]}